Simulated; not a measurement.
{"formula": "BaMgCuSn2", "space_group": "I-4m2", "property": "relaxed structure and formation energy", "method": {"name": "r²SCAN", "program": "dft", "known_error": "On alloys and other crystals with few anions or none in our tests, it missed measured formation enthalpies by 0.05 eV per atom and volumes by 1.5% on average. Its competing phases and elements may have used any of our builds. Put on one zero, their energies agreed within 0.13 meV per atom in nine of ten, but about one magnetic run in fifty ended in another state."}, "notes": ["A learned potential took the relaxation's first steps, and DFT finished it. No distortion of lower symmetry was looked for, except any that an order of spins or orbitals brings, so the crystal may be unstable against one.", "The values with spin–orbit coupling rest on a further run, with no atom moved. All the others leave it out.", "The hull is built from a list of measured and predicted phases of these elements, in the same method. Most of those were relaxed by a learned potential and then loosely by DFT, which in a few left the potential's cell as it was.", "In our tests the cohesive energies of 22 transition metals missed by 0.4 eV per atom on average, and a compound carries its elements' errors in proportion.", "The states at the Fermi level are averaged over about 0.1 eV.", "The formation energy is relative to bcc Ba, hcp Mg, fcc Cu and grey Sn.", "Our list of phases has no other structure of this formula, so none was compared.", "r²SCAN puts grey tin, the reference for Sn, about 0.1 eV per atom too far below white tin, the metal (against the real difference in Mehl et al., arXiv:2010.07168). So a metal's formation energy can be about 0.1 eV too high for each Sn atom, as our fit to measured intermetallics also finds, with a wide scatter. That changes its energy above the hull only where elemental Sn is a competing phase."], "structure": {"cell": {"a": 4.725, "c": 11.869}, "sites": [["Ba", "2a", 0, 0, 0], ["Mg", "2c", 0, 0.5, 0.25], ["Cu", "2d", 0, 0.5, 0.75], ["Sn", "4e", 0, 0, 0.3766]], "relaxed_in": "r²SCAN", "before_relaxation": {"source": "a calculated one from the Alexandria database", "space_group": "I-4m2", "cell": {"a": 4.755, "c": 11.98}, "sites": [["Ba", "2a", 0, 0, 0], ["Mg", "2c", 0, 0.5, 0.25], ["Cu", "2d", 0, 0.5, 0.75], ["Sn", "4e", 0, 0, 0.3766]]}}, "values": {"formation_energy_eV_per_atom": -0.43, "energy_above_hull_meV_per_atom": 68, "cohesive_energy_eV_per_atom": 3.26, "band_gap_eV": 0.0, "states_at_fermi_level_per_eV_per_atom": 0.27, "unenhanced_sommerfeld_coefficient_mJ_per_K2_per_mol_of_atoms": 0.64, "density_g_per_cm3": 5.8, "volume_Å3_per_atom": 26.5, "magnetic_order": "none", "formation_energy_with_spin_orbit_eV_per_atom": -0.431, "band_gap_with_spin_orbit_eV": 0.0, "states_at_fermi_level_with_spin_orbit_per_eV_per_atom": 0.27, "dimensions_of_bonding": 3, "is_polar": false, "nearest_neighbours_Å": {"Cu–Sn": 2.8, "Mg–Sn": 2.8, "Ba–Sn": 3.65}, "neighbours": {"Ba": "8 Sn at 3.65 Å, 4 Mg at 3.79 Å and 4 Cu at 3.79 Å", "Mg": "4 Sn at 2.80 Å, 4 Cu at 3.34 Å and 4 Ba at 3.79 Å", "Cu": "4 Sn at 2.80 Å, 4 Mg at 3.34 Å and 4 Ba at 3.79 Å", "Sn": "2 Mg at 2.80 Å, 2 Cu at 2.80 Å, 1 Sn at 2.93 Å and 4 Ba at 3.65 Å"}, "lowest_mixture_of_other_formulas": [{"formula": "BaMg2Sn2", "space_group": "P4/nmm", "share_of_atoms": 0.5, "formation_energy_eV_per_atom": -0.578, "structure_is_from": "the Materials Project"}, {"formula": "BaSn2", "space_group": "P-3m1", "share_of_atoms": 0.3, "formation_energy_eV_per_atom": -0.696, "structure_is_from": "the Materials Project"}, {"formula": "Cu", "share_of_atoms": 0.2}], "energy_above_that_mixture_meV_per_atom": 68}, "notes_on_the_results": {"notes": ["No moments survive from a start with parallel spins."]}, "run_times": {"relaxation_and_ground_state": ["The learned potential PET-MAD, first guess at the structure, which DFT may not use (5 atoms): 16 s on 4 vCPUs (AMD EPYC).", "r²SCAN single point, 4 runs (5 atoms): from 7 s (243 k-points, light settings) to 17 s (864 k-points) on 4 vCPUs (AMD EPYC), summing to 43 s.", "r²SCAN relaxation (5 atoms, 288 k-points, 4 steps): 12 s on 4 vCPUs (AMD EPYC).", "r²SCAN single point with band energies (5 atoms, 400 k-points, bands at 153 k-points): 26 s on 4 vCPUs (AMD EPYC).", "r²SCAN single point with density of states (5 atoms, 147 k-points, 1,176-point k-mesh for the density of states): 23 s on 4 vCPUs (AMD EPYC).", "r²SCAN+SOC single point with density of states (5 atoms, 147 k-points, 1,176-point k-mesh for the density of states): 18 s on 16 vCPUs (AMD EPYC).", "Together these used 13 vCPU-minutes."]}}